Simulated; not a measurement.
{"formula": "Fr2NpCl6", "space_group": "P-3m1", "property": "band gap", "method": {"name": "HSE06, without phonons or spin–orbit coupling", "program": "dft", "known_error": "We have no test on such magnets, and in our tests on four magnetic dioxides of actinides HSE06 missed the measured gap by 0.3 eV on average."}, "notes": ["Whether the gap is direct is judged in the zone of the magnetic cell, which is twice as large as the crystal's primitive cell and folds its bands.", "Spin–orbit coupling, which is left out, splits a partly filled f shell, and may change this gap markedly.", "The remaining notes are on the crystal's structure and ground state.", "Nearly all the compounds of Fr from which the hull is built are copies of like elements' compounds, so a missing competing phase is likelier than usual.", "A partly filled 5f shell has several states in r²SCAN, and a calculation can end in one that is up to 0.1 eV per atom above the lowest, with another gap and another ranking of the magnetic orders.", "The ground state's moments on neptunium are the spins alone, without the orbital moments that spin–orbit coupling brings. The real moments on neptunium, and their order, may be quite different, or they may vanish.", "r²SCAN puts the filled 5f levels of neptunium too high and the empty ones too low, so the real gap may be much wider than r²SCAN's, as it was by 1.5 to 2 eV in our tests of three dioxides.", "r²SCAN+rVV10 can choose the wrong magnetic order, or give one to a crystal that really has none."], "values": {"band_gap_eV": 3.7, "gap_type": "direct", "least_direct_gap_eV": 3.7, "band_gap_with_spin_orbit_eV": null}, "structure": {"cell": {"a": 7.491, "c": 6.046}, "sites": [["Fr", "2d", "1/3", "2/3", 0.2666], ["Np", "1a", 0, 0, 0], ["Cl", "6i", 0.1671, 0.8329, 0.7604]], "relaxed_in": "r²SCAN+rVV10", "starting_structure": "a guess, made by putting other elements into another crystal's structure, with its cell estimated from like compounds, by learned potentials and a fit to DFT's volumes"}, "ground_state": {"method": "r²SCAN+rVV10", "program": "dft", "energy_above_hull_meV_per_atom": 0, "band_gap_eV": 1.86, "band_gap_with_spin_orbit_eV": 1.64, "magnetic_order": "antiferromagnetic"}, "notes_on_the_results": {"notes": ["HSE06 with spin–orbit coupling isn't set up here for magnets. The change that the coupling makes in r²SCAN+rVV10 would leave a gap of 3.48 eV, but what it does to this partly filled shell there needn't hold in HSE06."]}, "run_times": {"this_property": ["HSE06 single point with band energies, 2 runs (18 atoms, 12 k-points, bands at 4 k-points, spin-polarised): 10 to 11 min each on 32 vCPUs (Intel Xeon).", "PBEsol+U single point, 2 runs (18 atoms, 9 k-points, spin-polarised): 37 to 67 s each on 4 vCPUs (Intel Xeon).", "PBEsol+U search for the lowest filling of the orbitals (18 atoms, 9 k-points, spin-polarised, light settings): 7.4 min on 4 vCPUs (Intel Xeon).", "Together these used 12 vCPU-hours."]}}